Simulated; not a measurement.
{"formula": "SrMg11Pd", "space_group": "C2/m", "property": "plasma frequency and Fermi velocity", "method": {"name": "r²SCAN", "program": "The DFT code and BoltzTraP2 26.3.1", "known_error": "In our tests on 28 metals, its plasma frequencies missed the measured ones by 13% in the median and were mostly too high, most of all in the magnets Fe and FeSn, at 1.7 and 2.6 times the measured."}, "notes": ["BoltzTraP2 interpolated the bands from 4365 irreducible k-points. The sums over the Fermi surface are at 300 K, without spin–orbit coupling. The plasma frequency is Drude's, unscreened. All electrons are taken to have one mean free path λ, which isn't calculated. Correlations that make electrons heavier are left out."], "structure": {"cell": {"a": 5.737, "b": 14.522, "c": 7.759, "beta": 110.13}, "sites": [["Sr", "2a", 0, 0, 0], ["Mg", "2c", 0, 0, 0.5], ["Mg", "4e", 0.25, 0.25, 0], ["Mg", "8j", 0.0979, 0.3945, 0.2287], ["Mg", "8j", 0.1872, 0.1713, 0.3622], ["Pd", "2d", 0, 0.5, 0.5]], "relaxed_in": "r²SCAN", "starting_structure": "a calculated one from the Alexandria database"}, "values": {"plasma_frequency_eV": 4.77, "rms_fermi_velocity_1e5_m_per_s": 6.18, "resistivity_times_mean_free_path_1e-16_ohm_m2": 14.7, "lowest_plasma_frequency_eV": 4.57, "highest_plasma_frequency_eV": 5.03, "resistivity_times_mean_free_path_along_best_axis_1e-16_ohm_m2": 13.8, "resistivity_times_mean_free_path_along_worst_axis_1e-16_ohm_m2": 15.7}, "ground_state": {"method": "r²SCAN", "program": "dft", "energy_above_hull_meV_per_atom": 25, "magnetic_order": "none"}, "notes_on_the_results": {"notes": ["The plasma frequency is 5.03 eV at 11° from a, 4.70 at 11° from the normal to the ab plane and 4.57 along b, with a root mean square of 4.77. On their own k-mesh, these sums have 0.53 states per eV and atom at the Fermi level.", "The resistivity times λ is 13.8 × 10⁻¹⁶ Ω m² at 10° from a, 14.9 at 10° from the normal to the ab plane and 15.7 along b, with a harmonic mean of 14.7."]}, "run_times": {"this_property": ["r²SCAN single point with band energies, 11 runs (13 atoms, 192 k-points): from 15 s (bands at 77 k-points) to 57 s (bands at 1,455 k-points) on 16 vCPUs, summing to 6.5 min.", "BoltzTraP2, band interpolation and Boltzmann transport, 4 runs (13 atoms, 8 bands): from 3 s (77 irreducible k-points) to 19 s (1,525 irreducible k-points) on 4 vCPUs (AMD EPYC), summing to 34 s.", "BoltzTraP2, band interpolation and Boltzmann transport (13 atoms, 8 bands, 4,365 irreducible k-points): 48 s on 32 vCPUs (Intel Xeon).", "Together these used 2.2 vCPU-hours."]}}